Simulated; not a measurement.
{"formula": "Sr3Pt", "space_group": "Cmcm", "property": "relaxed structure and formation energy", "method": {"name": "r²SCAN+rVV10", "program": "our DFT code", "known_error": "On layered crystals in our tests, it missed measured formation enthalpies by 0.08 eV per atom and volumes by 1.9% on average. Its competing phases and elements may have used any of our builds. Put on one zero, their energies agreed within 0.13 meV per atom in nine of ten, but about one magnetic run in fifty ended in another state."}, "notes": ["A learned potential took the relaxation's first steps, and DFT finished it. No distortion of lower symmetry was looked for, except any that an order of spins or orbitals brings, so the crystal may be unstable against one.", "The values with spin–orbit coupling rest on a further run, with no atom moved. All the others leave it out. In our tests on six compounds, our DFT code and VASP differed by 0.01 eV per atom on average in the coupling's effect on the formation energy.", "The hull is built from a list of measured and predicted phases of these elements, in the same method. Most of those were relaxed by a learned potential and then loosely by DFT, which in a few left the potential's cell as it was.", "In our tests the cohesive energies of 22 transition metals missed by 0.4 eV per atom on average, and a compound carries its elements' errors in proportion.", "The states at the Fermi level are averaged over about 0.1 eV.", "A label such as Sr1 counts that element's sites, in the structure's order."], "caution": "Some of these results are doubtful; see the notes after them.", "values": {"formation_energy_eV_per_atom": -0.511, "energy_above_hull_meV_per_atom": 21, "cohesive_energy_eV_per_atom": 3.5, "band_gap_eV": 0.0, "states_at_fermi_level_per_eV_per_atom": 0.42, "unenhanced_sommerfeld_coefficient_mJ_per_K2_per_mol_of_atoms": 1.0, "density_g_per_cm3": 5.08, "volume_Å3_per_atom": 37.4, "magnetic_order": "none", "formation_energy_with_spin_orbit_eV_per_atom": -0.482, "band_gap_with_spin_orbit_eV": 0.0, "states_at_fermi_level_with_spin_orbit_per_eV_per_atom": 0.4, "dimensions_of_bonding": 2, "is_polar": false, "nearest_neighbours_Å": {"Sr–Pt": 3.05}, "neighbours": {"Sr1": "2 Pt at 3.05 Å (89° apart) and 4 Sr at 3.95 Å", "Sr2": "3 Pt (2 at 3.18 and 1 at 3.41 Å) and 5 Sr (1 at 3.59, 2 at 3.75 and 2 at 3.95 Å)", "Pt": "8 Sr (2 at 3.05, 4 at 3.18 and 2 at 3.41 Å)"}, "lowest_mixture_of_other_formulas": [{"formula": "Sr7Pt3", "space_group": "Pnma", "share_of_atoms": 0.682, "formation_energy_eV_per_atom": -0.628, "structure_is_from": "the Materials Project"}, {"formula": "Sr6Pt", "space_group": "Pnma", "share_of_atoms": 0.318, "formation_energy_eV_per_atom": -0.323, "structure_is_from": "Alexandria"}], "energy_above_that_mixture_meV_per_atom": 21}, "structure": {"cell": {"a": 4.285, "b": 14.034, "c": 9.95}, "sites": [["Sr", "4c", 0, 0.0846, 0.25], ["Sr", "8f", 0, 0.3479, 0.0698], ["Pt", "4c", 0, 0.7394, 0.25]], "relaxed_in": "r²SCAN+rVV10", "before_relaxation": {"source": "a calculated one from the Open Quantum Materials Database", "space_group": "Cmcm", "cell": {"a": 4.306, "b": 13.86, "c": 10.004}, "sites": [["Sr", "4c", 0, 0.0823, 0.25], ["Sr", "8f", 0, 0.3493, 0.0683], ["Pt", "4c", 0, 0.7404, 0.25]]}}, "notes_on_the_results": {"notes": ["The strongest bonds, judged by their lengths, form layers, and the shortest contact between those is Sr–Sr at 4.34 Å.", "The formation energy is relative to fcc Sr (ferromagnetic in r²SCAN+rVV10, unlike the real metal; the moments lower that metal by about 8 meV per Sr atom) and fcc Pt.", "Another structure of this formula, one from OQMD in space group P6_322, lies 16 meV per atom below the crystal. That structure has a formation energy of −0.527 eV per atom and 42.1 Å³ per atom, and is listed with 8 atoms in its primitive cell. On its own mesh of k-points, that structure's gap is zero in r²SCAN+rVV10.", "No moments survive from a start with parallel spins.", "The Sr–Sr contact of 4.34 Å isn't counted as a bond, but is at most 5% longer than the bonds in Sr metal, so the crystal's bonding may well be three-dimensional after all."]}, "run_times": {"relaxation_and_ground_state": ["The learned potential PET-MAD, first guess at the structure, which DFT may not use (8 atoms): 14 s on 4 vCPUs (Intel Xeon).", "Our DFT code, r²SCAN+rVV10 single point, 3 runs (8 atoms): from 9 s (120 k-points, light settings) to 42 s (48 k-points, spin-polarised) on 4 vCPUs (Intel Xeon), summing to 76 s.", "Our DFT code, r²SCAN+rVV10 relaxation, 2 runs (8 atoms): 10 s (144 k-points, 6 steps) and 15 s (288 k-points, 4 steps) on 16 vCPUs (Intel Xeon).", "Our DFT code, r²SCAN+rVV10 single point with band energies (8 atoms, 144 k-points, bands at 166 k-points): 10 s on 16 vCPUs (Intel Xeon).", "Our DFT code, r²SCAN+rVV10 single point with density of states (8 atoms, 81 k-points, 648-point k-mesh for the density of states): 11 s on 16 vCPUs (Intel Xeon).", "Our DFT code, r²SCAN+rVV10+SOC single point with density of states (8 atoms, 81 k-points, 648-point k-mesh for the density of states): 29 s on 16 vCPUs (Intel Xeon).", "Together these used 26 vCPU-minutes."]}}